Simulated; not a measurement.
{"formula": "V2FeGe", "space_group": "Ama2", "property": "orbital make-up of the electronic states", "method": {"name": "r²SCAN, with Löwdin's projections of the states", "program": "our DFT code", "known_error": "In our tests on 61 crystals, our DFT code and VASP agreed within 0.05 eV on a centre and 1 point on a share nine times in ten, but another choice of orbitals often changes a share by 10 to 60% of itself, and typically moves a centre by 0.1 eV, or by 0.3 for an early metal's d and 0.7 for a metal's p."}, "notes": ["Our DFT code projects the states on free atoms' orbitals, made orthogonal by Löwdin's method, and our own script averages over energy, so counts and shares are approximate.", "A shell's centre is the mean energy of the middle 80% of its filled states, over all its element's atoms, and its marks are the means around their 10% and 90% points. Its count includes its share of the bonds, so a formally empty shell has one too.", "Energies are from the Fermi level, and states are counted down to −12 eV, or −17 for V 3d, Ge 4s and Ge 4p. A shell may have gaps between its marks, so its centre is a mean and needn't be a level. Weight in a distant band can pull a mark far out, and the centre too.", "Densities of states are of both spins, and are converged to about 5%, except beside narrow peaks and in dips. Those at the Fermi level are averaged over about 0.1 eV, so beside a steep edge they take in its tail.", "The rest of the states lies in shells that aren't named, such as most elements' outer s, or in no orbital, as between the atoms. Most metals' empty p shells aren't projected on, so their neighbours' counts and shares take in part of that weight.", "The remaining notes are on the crystal's structure and ground state.", "r²SCAN puts the magnetic metals Cr, Fe and Co too low in energy beside many of their compounds, so one that has been made can seem unstable, most of all where that element is among its competing phases.", "r²SCAN can give a metal moments that are too large, or that the real one lacks, and can choose the wrong order."], "structure": {"cell": {"a": 4.634, "b": 6.624, "c": 6.631}, "sites": [["V", "4a", 0, 0, 0], ["V", "4b", 0.25, 0.1194, 0.3711], ["Fe", "4b", 0.25, 0.3725, 0.1153], ["Ge", "4b", 0.25, 0.2452, 0.7449]], "relaxed_in": "r²SCAN", "starting_structure": "a calculated one from the Materials Project"}, "values": {"filled_shells": {"V 3d": {"electrons_per_atom": 4.0, "centre_eV": -1.98, "lower_mark_eV": -4.5, "upper_mark_eV": -0.5}, "Fe 3d": {"electrons_per_atom": 6.8, "centre_eV": -2.7, "lower_mark_eV": -4.4, "upper_mark_eV": -0.9}, "Ge 4s": {"electrons_per_atom": 1.4, "centre_eV": -10.08, "lower_mark_eV": -11.0, "upper_mark_eV": -6.7}, "Ge 4p": {"electrons_per_atom": 3.3, "centre_eV": -4.18, "lower_mark_eV": -6.0, "upper_mark_eV": -1.7}}, "states_at_the_fermi_level_per_eV_per_atom": 0.58, "mean_states_per_eV_per_atom_in_ranges_from_the_fermi_level": {"−1.5 to 0 eV": 0.92, "−0.3 to 0 eV": 0.55, "0 to 0.3 eV": 0.7, "0 to 1.5 eV": 0.95}, "shares_at_the_fermi_level_percent": {"V 3d": 67, "Fe 3d": 22, "Ge 4p": 4, "Ge 4s": 1, "the rest": 6}, "states_at_the_fermi_level_per_eV_per_atom_of_its_element": {"V 3d": 0.78, "Fe 3d": 0.52, "Ge 4s": 0.014, "Ge 4p": 0.1}}, "ground_state": {"method": "r²SCAN", "program": "our DFT code", "energy_above_hull_meV_per_atom": 70, "magnetic_order": "antiferromagnetic"}, "notes_on_the_results": {"notes": ["Within 1.5 eV of the Fermi level the density of states, per eV and atom and averaged over about 0.1 eV, is highest (1.40) at −1.15 eV. Within 1.5 eV of the Fermi level it is lowest (0.56) at −0.25 eV."]}, "run_times": {"this_property": ["Our DFT code, r²SCAN single point with density of states (16 atoms, 288 k-points, 1,400-point k-mesh for the density of states, spin-polarised): 2.6 min on 16 vCPUs (AMD EPYC)."]}}